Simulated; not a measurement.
{"formula": "GeSe2", "space_group": "Fdd2", "property": "Pockels effect", "method": {"name": "r²SCAN perturbation theory for χ⁽²⁾, the Raman tensors and the Born charges, and r²SCAN+rVV10 finite displacements for the vibrations at Γ, in a clamped cell at 0 K and at low optical frequency", "program": "The DFT code, with our own scripts for combining those by Veithen, Gonze and Ghosez's formula", "known_error": "In our tests on ten bulk crystals with gaps over 1.5 eV in r²SCAN, a main entry was typically 16% from the measured one and 0.6 to 1.3 times it, but three or four times off against films of AlN and GaN, and other entries were rougher."}, "notes": ["r is in Voigt's notation, with x, y and z along a, b and c. Symmetry gives the entries that aren't listed, and all change sign in the inverted crystal.", "Each largest value is over all polarisations of the light and directions of the field. The field's sense, which isn't given, is the one that makes r positive, and its parts' signs follow that.", "A field E changes the refractive index n by −n³rE/2.", "A direction in square brackets is a lattice vector's.", "The remaining notes are on the crystal's structure and ground state.", "The gap in r²SCAN+rVV10 is typically 20 to 30% too narrow, by our tests."], "caution": "The crystal's structure or ground state is in some doubt; see the notes after the results.", "values": {"largest_r_pm_per_V": 7.62, "largest_n3r_pm_per_V": 111, "largest_n3r_over_the_permittivity_along_the_field_pm_per_V": 14.3, "of_the_largest_r": {"light_polarised": "at θ = 47° from z and φ = 0° from x", "field": "along [101]", "electrons_part_pm_per_V": 5.78, "ions_part_pm_per_V": 1.84, "clamped_permittivity_along_the_field": 8.18, "vibrations_that_give_most": [{"frequency_cm-1": 88, "part_pm_per_V": 0.79, "kinetic_energy": "79% on Se and 21% on Ge"}, {"frequency_cm-1": 78, "part_pm_per_V": 0.76, "kinetic_energy": "68% on Se and 32% on Ge"}, {"frequency_cm-1": 254, "part_pm_per_V": -0.59, "kinetic_energy": "52% on Ge and 48% on Se"}]}, "of_the_largest_n3r_over_the_permittivity": {"light_polarised": "at θ = 55° from z and φ = 0° from x", "field": "at θ = 41° from z and φ = 0° from x", "refractive_index": 2.46, "r_pm_per_V": 7.13, "electrons_part_pm_per_V": 5.6, "ions_part_pm_per_V": 1.53, "clamped_permittivity_along_the_field": 7.43, "vibrations_that_give_most": [{"frequency_cm-1": 88, "part_pm_per_V": 0.56, "kinetic_energy": "79% on Se and 21% on Ge"}, {"frequency_cm-1": 78, "part_pm_per_V": 0.54, "kinetic_energy": "68% on Se and 32% on Ge"}]}, "r_pm_per_V": {"r51": 6.65, "r13": 4.67, "r33": 2.67, "r23": -2.53, "r42": -2.42}, "electrons_parts_pm_per_V": {"r51": 4.89, "r13": 4.23, "r33": 1.78, "r23": -1.5, "r42": -1.75}, "ions_parts_pm_per_V": {"r51": 1.76, "r13": 0.44, "r33": 0.89, "r23": -1.03, "r42": -0.67}, "refractive_indices_for_light_polarised": {"along a": 2.524, "along b": 2.539, "along c": 2.346}}, "measured": ["Measured on GeSe2 (phase not stated): refractive index 3.32 (at 589 nm, greatest principal value).", "Measured on GeSe2 (phase not stated): refractive index 2.65 (at 589 nm, least principal value).", "Measured on GeSe2 (phase not stated): refractive index 2.83 (at 589 nm, middle principal value)."], "structure": {"cell": {"a": 12.382, "b": 23.671, "c": 7.163}, "sites": [["Ge", "8a", 0, 0, 0], ["Ge", "16b", 0.1235, 0.1383, -0.0163], ["Se", "16b", 0.0484, 0.0746, 0.2051], ["Se", "16b", 0.0579, 0.1288, 0.6748], ["Se", "16b", 0.0866, 0.2306, 0.0891]], "relaxed_in": "r²SCAN+rVV10", "starting_structure": "a calculated one from the Materials Project"}, "ground_state": {"method": "r²SCAN+rVV10", "program": "dft", "energy_above_hull_meV_per_atom": 11, "magnetic_order": "none"}, "notes_on_the_results": {"notes": ["The electrons' response keeps r²SCAN's own gap, which is about 1.9 eV on its k-mesh, though a mesh can miss the band edges. The cell is clamped, as above its acoustic resonances, so the part that a piezoelectric strain adds is left out.", "The product n³r is largest for about the same light and field as r.", "The remaining notes are on the crystal's structure and ground state.", "The crystal lies 11 meV per atom above another structure of this formula, one from the Materials Project in space group I-42d."]}, "run_times": {"this_property": ["r²SCAN DFPT Raman tensors and χ⁽²⁾ with their ground state (18 atoms, 21 k-points, 81-point k-mesh for the density and further k-points of its own for the field's response): 9.7 min on 16 vCPUs (AMD EPYC).", "r²SCAN+rVV10 finite-difference Γ-point phonons with their ground state (18 atoms, 32 k-points): 20 min on 4 vCPUs (Intel Xeon 6975P-C).", "r²SCAN DFPT permittivity and Born charges with their ground state (18 atoms, 32 k-points, further k-points of its own for the field's response): 3.3 min on 4 vCPUs (AMD EPYC 9R45).", "Together these used 4.2 vCPU-hours."]}}